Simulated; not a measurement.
{"formula": "RbPbMoO5", "space_group": "C2/c", "property": "Bader charges", "method": {"name": "r²SCAN, with Bader's analysis of the density", "program": "our DFT code", "known_error": "In our tests on over 100 crystals, our DFT code's and VASP's mean charges of an element differed by 0.01 e in the median, and by about 0.3 e at most, in perchlorates, where our DFT code's match a calculation with all the electrons."}, "notes": ["A Bader charge is not an oxidation state: in a salt it's usually smaller, and in an alloy it also counts how the atoms share the space.", "Our own script averages the atoms' charges, and gives any maximum of the density on a bond between two like atoms of a non-metal or metalloid to those atoms.", "Electrons between the atoms, as in an electride, count as an atom's unless the density has a maximum there.", "The values leave out spin–orbit coupling."], "caution": "The crystal's structure or ground state is in some doubt; see the notes after the results.", "values": {"mean_charges_e": {"Rb": 0.89, "Pb": 1.78, "Mo": 2.68, "O": -1.07}, "mean_basin_volumes_Å3": {"Rb": 26.7, "Pb": 18.8, "Mo": 11.6, "O": 18.8}}, "structure": {"cell": {"a": 7.783, "b": 10.48, "c": 8.073, "beta": 113.58}, "sites": [["Rb", "4e", 0, 0.3285, 0.25], ["Pb", "4a", 0, 0, 0], ["Mo", "4e", 0, 0.6858, 0.25], ["O", "4e", 0, 0.0573, 0.25], ["O", "8f", 0.0967, 0.2177, 0.6276], ["O", "8f", 0.1734, 0.414, 0.9042]], "relaxed_in": "r²SCAN", "starting_structure": "a calculated one from the Alexandria database"}, "ground_state": {"method": "r²SCAN", "program": "our DFT code", "energy_above_hull_meV_per_atom": 79, "magnetic_order": "none"}, "notes_on_the_results": {"notes": ["The remaining notes are on the crystal's structure and ground state.", "The ground state's bands, in r²SCAN, touch or overlap only slightly, and that functional can close a real gap."]}, "run_times": {"this_property": ["Our DFT code, r²SCAN single point with Bader charges (16 atoms, 288 k-points): 18 s on 16 vCPUs (Intel Xeon)."]}}